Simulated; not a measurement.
{"formula": "Mg2SnGeP4", "space_group": "I-4", "property": "refractive index and optical absorption", "method": {"name": "r²SCAN by independent particles, moved to HSE06's gap, without excitons, local fields, phonons or spin–orbit coupling", "program": "dft", "known_error": "In our tests on 54 crystals with direct gaps over 1.2 eV, it missed the refractive index measured below the gap by 3% on average, while Abbe numbers were about a quarter too high, and absorption near the edge was often only half the measured."}, "notes": ["The onsets share the error of HSE06's gap. In our tests on 150 semiconductors to which it gave 1 to 4 eV, HSE06 missed the measured gap by 0.3 eV on average, and was up to about 1 eV too narrow in ionic ones.", "The remaining notes are on the crystal's structure and ground state.", "The gap in r²SCAN is typically 20 to 30% too narrow, by our tests."], "values": {"refractive_index_at_long_wavelengths": 2.86, "electronic_permittivity": 8.16, "refractive_index_at_589_nm": 3.23, "refractive_index_at_589_nm_by_polarisation": {"across c": 3.19, "along c": 3.29}, "birefringence_at_long_wavelengths": 0.047, "birefringence_at_589_nm": 0.095, "abbe_number": null, "onset_of_direct_absorption_at_1_per_μm_eV": 2.49, "onset_above_band_gap_eV": 0.22, "onset_of_direct_absorption_at_10_per_μm_eV": 2.85, "direct_absorption_at_589_nm_per_μm": 0, "efficiency_of_an_ideal_solar_cell_0.5_μm_thick_by_direct_absorption_percent": 12.1}, "structure": {"cell": {"a": 5.828, "c": 11.08}, "sites": [["Mg", "2a", 0, 0, 0], ["Mg", "2c", 0, 0.5, 0.25], ["Sn", "2b", 0, 0, 0.5], ["Ge", "2d", 0, 0.5, 0.75], ["P", "8g", 0.2329, 0.2652, 0.6309]], "relaxed_in": "r²SCAN", "starting_structure": "a calculated one from the Open Quantum Materials Database"}, "ground_state": {"method": "r²SCAN", "program": "dft", "energy_above_hull_meV_per_atom": 7, "magnetic_order": "none"}, "notes_on_the_results": {"notes": ["Every transition is moved up by 0.37 eV, which makes the least direct gap 2.27 eV, as in HSE06. That is also its band gap.", "The transition across r²SCAN's least direct gap, at Γ, is forbidden or nearly so: its Kane energy 2|p|²/m is under 0.01 eV. The first transition at that point whose mean Kane energy is 1 eV or more lies 0.11 eV higher.", "Some polarisation reaches 1 per μm at 2.41 eV, and at 2.52 eV all of them do, a spread of 0.11 eV. By axis, it is first reached at 2.52 eV across c and 2.41 eV along c.", "Up to 9 eV, the mean ε₂, smoothed, has peaks of 8.7 at 3.1 eV and 14 at 4.9 eV.", "The mean index rises by 0.4720 from 656 to 486 nm, for an Abbe number of 4.7, which doesn't count, since the crystal absorbs at or near those wavelengths.", "Sunlight (AM1.5G) offers 9.5 mA/cm² above the band gap of 2.27 eV, of which a film 500 nm thick on a mirror, with no reflection at its front, absorbs 6.7. With only the radiative loss of a perfect absorber with that gap, a film's efficiency would be 12.1%."]}, "run_times": {"this_property": ["HSE06 single point with band energies (8 atoms, 4×4×4 k-mesh, bands at 2 k-points): 23 s on 16 vCPUs (AMD EPYC).", "r²SCAN single point with independent-particle optics, 2 runs (8 atoms, 5×5×5 k-mesh): 10 s (1 k-point for the optics, 15 empty bands) and 3.5 min (36 empty bands) on 4 vCPUs.", "Together these used 21 vCPU-minutes."]}}